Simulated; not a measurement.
{"formula": "Mg2Ge3O8", "space_group": "C2/m", "property": "point defect", "of": {"defect": "Ge on Mg's site"}, "method": {"name": "r²SCAN supercell at one k-point, searched from several starting structures in PBEsol, corrected for its size, and set against HSE06's band edges", "program": "VASP 6.6.1, with our DFT code for the band edges and the permittivity, and pydefect 0.10.1 for the correction", "known_error": "This sort of defect wasn't checked systematically, but donors' levels deeper than 0.1 eV were 0.4 eV from measured ones on average, and anion vacancies' 0.6 eV; formation energies were 0.5 eV off for Schottky and Frenkel pairs, nearly all in halides, and a like calculation of neutral oxygen vacancies was 0.8 eV off."}, "notes": ["Charges from +2 to 0 were calculated, in a supercell of 78 atoms whose images lie 9.8 Å apart. There, at one mean-value k-point, away from Γ, VASP relaxed eleven defect structures with PBEsol, and then, with r²SCAN, the best at each charge that the defect held. A relaxation stops, often at its first step in the second functional, once it is predicted to gain under 4 meV more in the first or 8 meV in the second, and that gain is counted. One that runs out of steps may have up to 50 meV left. The size correction (after Kumagai and Oba) uses a static permittivity of 7.5 to 10.8 by axis.", "The remaining notes are on the crystal's structure and ground state.", "The gap in r²SCAN is typically 20 to 30% too narrow, by our tests."], "caution": "Some of these results are doubtful; see the notes after them.", "values": {"host_band_gap_eV": 5.32, "stable_charges": [2, 0], "further_charges_may_be_stable": true, "transition_levels": [{"charges": "+2/0", "above_valence_band_eV": 3.59, "below_conduction_band_eV": 1.73}], "formation_energy_with_fermi_level_at_valence_band_top_eV": {"+2": -5.15, "+1": -1.4, "0": 2.02}, "formation_energy_with_fermi_level_in_mid_gap_eV": 0.17, "growth_for_these_energies": {"favours_the_defect": "most", "chemical_potentials_from_elements_at_0_K_eV": {"Ge": 0.0, "Mg": -3.58}, "in_equilibrium_with": ["the phases into which the crystal would decompose, in its place", "elemental Ge", "solid GeO₂ from the Materials Project", "solid MgGeO₃ from the Materials Project"]}, "opposite_growth": {"chemical_potentials_from_elements_at_0_K_eV": {"Ge": -3.25, "Mg": -5.2}, "in_equilibrium_with": ["the phases into which the crystal would decompose, in its place", "O₂ gas at 1000 K and 1 bar", "solid GeO₂ from the Materials Project", "solid MgGeO₃ from the Materials Project"], "adds_to_formation_energy_eV": 1.63}, "capture_of_a_carrier": {"charge_before": 0, "captures": "hole", "zero_phonon_line_eV": 3.42, "relaxation_energy_eV": 1.25, "mean_phonon_energy_meV": 66, "huang_rhys_factor": 18.9, "classical_barrier_to_nonradiative_capture_eV": 0.95, "emission_peak_if_radiative_eV": 2.18, "emission_width_at_300_K_eV": 0.73}}, "structure": {"cell": {"a": 9.912, "b": 5.691, "c": 4.882, "beta": 102.67}, "sites": [["Mg", "4i", 0.2874, 0, 0.8953], ["Ge", "2a", 0, 0, 0], ["Ge", "4h", 0, 0.2603, 0.5], ["O", "4i", 0.0999, 0, 0.3728], ["O", "4i", 0.3946, 0, 0.5992], ["O", "8j", 0.1135, 0.2262, 0.8697]], "relaxed_in": "r²SCAN", "starting_structure": "a calculated one from the Alexandria database"}, "ground_state": {"method": "r²SCAN", "program": "our DFT code", "energy_above_hull_meV_per_atom": 37, "magnetic_order": "none"}, "notes_on_the_results": {"notes": ["Aligned by the mean electrostatic potential, HSE06's valence-band top lies 0.87 eV below r²SCAN's, and its conduction-band bottom 0.32 eV above r²SCAN's, whose gap is 4.13 eV with the supercell's settings. Unless it is said below, a deep level stays put while those edges move, so its depth changes by that edge's shift.", "The level (+2/0) takes more than one electron at once (negative U), and there the charge +1 lies 0.16 eV higher.", "At a charge of +2, it has 5 O at 1.83 to 1.97 Å, where Mg had 5 O at 1.97 to 2.13 Å. At a charge of 0, it has 5 O at 1.98 to 2.41 Å, where Mg had 5 O at 1.97 to 2.13 Å.", "These energies put the crystal 37 meV per atom above its competing phases of other formulas, so it is taken as level with them, which narrows the chemical potentials' range or fixes them.", "At a charge of 0 the defect can capture a hole from the valence-band top, which frees 3.42 eV. The atoms then move, by 2.6 amu^½ Å in mass-weighted distance, and give 1.25 eV to phonons, so the emission peaks at 2.18 eV. Of that relaxation, 0.40 eV is the correction for the cell's size, mostly for the ions' polarisation beyond it. The motion and its forces are only those within the cell. By the forces that set off that motion, the phonons' mean energy is 66 meV, and so the Huang–Rhys factor is 19. That makes the band 0.67 eV wide at half its height in the cold, and 0.73 eV at 300 K. The two states' parabolas cross 0.95 eV up, which is the classical barrier to capture without light. Any error in HSE06's gap passes into these energies. This capture is at the level (+1/0), 3.42 eV above the valence-band top and 1.89 eV below the conduction-band bottom. That isn't among the levels above, since the state at a charge of +1 misses being stable by 0.16 eV where it comes nearest. In that state, with one unpaired electron and 37% of the atoms' spin on one Ge, it has 5 O at 1.91 to 2.20 Å, where Mg had 5 O at 1.97 to 2.13 Å. Stiff modes rule the phonons' mean energy, so the Huang–Rhys factor is a lower bound. The hole is taken from its band's edge, though by this method it first traps itself in this crystal, by 0.92 eV, which would lower the zero-phonon line by as much. In our tests in GaN, this method's emission peaks were 0.15 to 0.9 eV too low.", "No run was made at a negative charge, since the search stops where PBEsol shows no level of the defect's own for more electrons, so such a state isn't ruled out.", "O₂ is taken as no richer than at 1000 K and 1 bar, and all else is at 0 K. With the Fermi level less than 2.57 eV above the valence-band top its energy is below zero, so it would form until it had pushed the Fermi level back.", "Only the nearest neighbours are listed, so longer bonds may be left out. HSE06 often makes so wide a gap too narrow, by a few tenths of an eV or, in the widest, by over 2 eV, so levels may lie further from one edge or both than is given, and one just inside the true gap may be missed. The edges' error also passes into the formation energies of charged states, and of those with a shallow or localised carrier."]}, "run_times": {"this_property": ["Our DFT code, r²SCAN single point (13 atoms, 64 k-points): 5 s on 4 vCPUs (AMD EPYC 9R45).", "Our DFT code, HSE06 single point with band energies (13 atoms, 48 k-points, bands at 1 k-point): 29 s on 16 vCPUs (AMD EPYC).", "Our DFT code, r²SCAN single point with band energies (13 atoms, 150 k-points, bands at 4 k-points): 8 s on 4 vCPUs (Intel Xeon Platinum 8488C).", "Our DFT code, r²SCAN DFPT Γ-point phonons, permittivity and Born charges with their ground state (13 atoms, 64 k-points, further k-points of its own for the field's response): 82 s on 4 vCPUs (Intel Xeon Platinum 8259CL).", "pydefect, finite-size charge corrections, 10 runs: 2 to 3 s each on 4 vCPUs (AMD EPYC), summing to 23 s.", "Its runs, timed or not, include those on the perfect crystal, and any on an element, but not those behind its hull of competing phases."]}}